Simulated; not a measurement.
{"formula": "LaTe3", "space_group": "Cmcm", "property": "relaxed structure and ground state", "method": {"name": "SCAN", "program": "VASP 6.6.1", "in_general": "The crystal is relaxed with density functional theory in VASP, a plane-wave PAW code, using SCAN, a meta-GGA functional, with spin. DFT starts from a learned potential's guess (PET-MAD or PET-OMat) where that lies near the starting structure, and from the starting structure too where the guess goes far. A few collinear magnetic orders are tried wherever a moment survives, and the relaxation keeps the starting symmetry unless such an order lowers it. All this is at 0 K, for perfectly ordered crystals, without zero-point energy, spin–orbit coupling, a Hubbard U or long-range dispersion forces. VASP gives the energies, forces and stresses, and our own optimiser moves the atoms and the cell, with the stress corrected for the finite cutoff."}, "structure": {"cell": {"a": 4.396, "b": 27.224, "c": 4.396}, "sites": [["La", "4c", 0, 0.1699, 0.25], ["Te", "4c", 0, 0.2947, 0.25], ["Te", "4c", 0, 0.5727, 0.25], ["Te", "4c", 0, 0.9274, 0.25]], "relaxed_in": "SCAN", "starting_structure": "a calculated one from the Materials Project", "before_relaxation": {"space_group": "Cmcm", "cell": {"a": 4.428, "b": 27.172, "c": 4.431}, "sites": [["La", "4c", 0, 0.1705, 0.25], ["Te", "4c", 0, 0.295, 0.25], ["Te", "4c", 0, 0.5734, 0.25], ["Te", "4c", 0, 0.9265, 0.25]]}}, "values": {"volume_Å3_per_atom": 32.88, "density_g_per_cm3": 6.59, "formation_energy_eV_per_atom": -1.214, "band_gap_eV": 0.0, "magnetic_order": "none"}, "notes_on_the_results": {"notes": ["Relaxed LaTe₃: space group Cmcm, 8 atoms in the primitive cell, 32.88 Å³ per atom, 6.59 g/cm³", "Neighbours: La has 9 Te (4 at 3.25, 1 at 3.40 and 4 at 3.44 Å). Te1 has 5 La (4 at 3.25 and 1 at 3.40 Å). Te2 has 4 Te at 3.11 Å and 2 La at 3.44 Å. Te3 has 4 Te at 3.11 Å and 2 La at 3.44 Å.", "The strongest bonds, judged by their lengths, form layers, and the shortest contact between those is Te–Te at 4.53 Å.", "Formation energy: −1.214 eV per atom, from double hcp La (space group P6_3/mmc) and trigonal Te (space group P3_121).", "Magnetism: no moments. No lower state came from starting with parallel spins.", "Band gap (SCAN): none, so it is a metal. The density of states at the Fermi level, averaged over about 0.1 eV, is 0.20 per eV per atom."]}, "run_times": {"this_calculation": ["VASP, SCAN single point, 3 runs (8 atoms, light settings): from 2.5 min (96 k-points) to 5.6 min (96 k-points, spin-polarised) on 4 vCPUs (AMD EPYC), summing to 12 min.", "The learned potential PET-OMat, finite-difference Hessian to precondition DFT's relaxation, 2 runs (8 atoms): 13 to 14 s each on 4 vCPUs (AMD EPYC).", "VASP, SCAN relaxation, 2 runs (8 atoms, 5 steps): 6.9 min (96 k-points) and 14 min (243 k-points) on 16 vCPUs.", "VASP, SCAN single point with band energies (8 atoms, 243 k-points, bands at 102 k-points): 5.0 min on 16 vCPUs (AMD EPYC).", "Together these used 7.6 vCPU-hours."]}}